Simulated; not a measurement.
{"layers_of": "CH3O", "formula": "CH3O", "series": "Only the coverage changes.", "face": "HfN(100)", "about": "Part of a network of reactions for the thermal atomic layer deposition of HfN on itself. The slab was cut from the crystal at rev-vdW-DF2's lattice (a = 4.529 Å), and is 6.9 Å thick, with its lowest 50% of atoms held and Hf and N outermost. In rev-vdW-DF2 it had the lowest surface energy of 6 endings with the film's own formula, of 6 low-index faces that aren't polar, each in its smallest cell. In rev-vdW-DF2's tests of this slab with Cl, CO and an adatom, a finer k-mesh than the energies' moved an energy of adsorption by up to 0.02 eV (1.1%), a wider cell (where the site was the same) by 0.01 eV (0.6%), and more held layers by 0.07 eV (3.0%), where the percentages are of those energies' mean size. Its low work function can bring the program's warning of density in the vacuum, but 7.5 Å more vacuum moved the energies of NH₃, NH₂ and Br by at most 0.001 eV (0.1% of their binding). Vibrations are taken on a rigid slab, so by the reduced mass the stretch of a bond to one of its N, other than H's, can be a quarter or more too low.", "method": "Plane-wave PAW DFT in our DFT code. rev-vdW-DF2 made the structures and vibrations, from starts that learned potentials proposed, and r²SCAN+rVV10, optB88-vdW and RPBE are single points on those structures. optB88-vdW is close kin to rev-vdW-DF2, so their agreement shows little. RPBE has no dispersion, so it binds large fragments too weakly, to the slab and to each other. A star marks what is adsorbed. Energies are electronic, with no zero-point energy unless they say so. PET-MAD ran with D3 dispersion. The slab is Hf40N40, with its lowest 40 atoms held, in a cell of 1.03 nm² by 25 Å, with a dipole correction. Its k-mesh is 2×2 shifted for structures and 3×3 for energies, which are extrapolated from a Gaussian smearing of 0.2 eV. Each energy had a search for lower electronic states. rev-vdW-DF2's also tested for a magnet, and the other methods have spin only where it found one. Each layer is the lowest that was found with every copy whole and touching the slab, and with no atom of the slab over about 1.8 Å from its site. It has to repeat with the cell, so an order that doesn't fit is missed. Copies may not come within bonding distance, of about 1.25 single bonds, except by metal, Si or B atoms, or as bare P. Nothing here tests a layer against breaking up, or against a compound of the film.", "known_errors": ["Against 9 binding energies of H, O and small molecules on Ru, Rh and Ir, derived from measurements, the mean absolute error was 0.33 eV (29% of the mean size) in rev-vdW-DF2, 0.49 (43%) in r²SCAN+rVV10, 0.33 (29%) in optB88-vdW and 0.29 (25%) in RPBE. In rev-vdW-DF2, all of them were too strong. RPBE's error is mostly that of NH₃ and two alkanes, which it binds too weakly or not at all. In rev-vdW-DF2, 7 differences between them of over 0.2 eV (0.61 on average) were 25% off, and 100% had the right sign. So rev-vdW-DF2 missed our pass mark (0.2 eV and 25%, with differences under 50% off and 85% right in sign). Trends between faces are barely tested. No measured case had a halogen, a precursor or a large ligand, or was on Mo or a compound.", "Against the 7 densest layers seen in vacuum on Ru and Rh, the mean absolute error was 0.10 of a layer (17% of the mean size) in rev-vdW-DF2, 0.14 (23%) in r²SCAN+rVV10, 0.10 (17%) in optB88-vdW and 0.08 (14%) in RPBE. Ours end where one more molecule binds by under 30 kT, partly at assumed temperatures, and Cl's and Br's were 56% and 31% too dense in rev-vdW-DF2, though slow sticking may limit the measured ones. Against 2 measured falls of binding with coverage on Ru, the mean absolute error was 0.18 eV (41% of the mean size) in rev-vdW-DF2, 0.15 (34%) in r²SCAN+rVV10, 0.18 (40%) in optB88-vdW and 0.07 (16%) in RPBE. So rev-vdW-DF2 met our pass mark (20% in the layers, and 0.2 eV and 50% in the falls). No measured case was of a large ligand, or on Mo or a compound.", "For 42 random fragments and faces, a search twice as long from another seed differed by 0.010 eV a copy on average over 216 counts (4% of their mean change with coverage), and 0.24 at worst, where no atom of the slab had moved by over 0.8 Å. Where one had, it was 0.037 eV a copy on average over 69 counts (11% of their mean change with coverage), and 0.23 at worst.", "In 54 random cases with no spin in the narrower cells, VASP's r²SCAN+rVV10 gave the changes in a copy's mean energy with coverage within 0.011 eV of this program's on average (2.4% of their mean size), and 0.05 eV at worst."], "search": "At each count the learned potential PET-MAD began 48 to 96 relaxations, of ordered and random arrangements and of changes to the lowest. Another learned potential also ranked the lowest, with short anneals. DFT relaxed up to 5 of each count, and a lower one may exist.", "reaction": "CH4(g) + H2O(g) → CH3O* + 1.5 H2(g)", "how_to_read": "A further copy's energy is the mean for those added since the row before. Structures have z from the clean slab's highest atom, and leave out H. Distances between copies leave out H. Only the last listed copy vibrates, with everything else still, and it needn't be a typical one.", "clean_face_in_rev-vdW-DF2": {"sides_Å": [[10.13, 0.0], [0.0, 10.13]], "repeats_of_its_smallest_cell": 10, "work_function_eV": 2.87, "highest_atoms_Å": "Hf 6.09 7.09 -2.32; Hf 7.10 4.05 -2.32; Hf 8.11 1.01 -2.32; Hf 3.05 6.08 -2.32; Hf 4.06 3.04 -2.32; Hf 5.07 0.00 -2.32; Hf 0.01 5.06 -2.32; Hf 1.02 2.03 -2.32; Hf 2.03 9.12 -2.32; Hf 9.12 8.10 -2.32; N 7.10 9.12 -2.30; N 8.11 6.08 -2.30; N 9.13 3.04 -2.30; N 4.06 8.10 -2.30; N 5.07 5.06 -2.30; N 6.09 2.03 -2.30; N 1.02 7.09 -2.30; N 2.03 4.05 -2.30; N 3.05 1.01 -2.30; N 0.01 0.00 -2.30; Hf 7.10 9.11 -0.14; Hf 8.11 6.08 -0.14; Hf 9.12 3.04 -0.14; Hf 4.06 8.10 -0.14; Hf 5.07 5.06 -0.14; Hf 6.09 2.02 -0.14; Hf 1.02 7.09 -0.14; Hf 2.03 4.05 -0.14; Hf 3.05 1.01 -0.14; Hf 0.01 0.00 -0.14; N 6.09 7.09 0.00; N 7.10 4.05 0.00; N 8.11 1.01 0.00; N 3.05 6.08 0.00; N 4.06 3.04 0.00; N 5.07 0.00 0.00; N 0.01 5.06 0.00; N 1.02 2.02 0.00; N 2.04 9.11 0.00; N 9.13 8.10 0.00"}, "layers": [{"copies": 1, "per_nm²": 1.0, "each_further_copy_eV": {"rev-vdW-DF2": -0.74, "r²SCAN+rVV10": -0.89, "optB88-vdW": -0.93, "RPBE": -0.25, "range": "0.68 eV, 97% of their mean size (0.19 eV without RPBE)", "signs": "agree"}, "in_rev-vdW-DF2": {"copies_by_their_bonds": {"O to 1 Hf": 1}, "bonds_to_the_slab_Å": {"O–Hf": "1.97"}, "mean_bader_charge_e": -0.68, "work_function_eV": 2.96, "largest_move_of_a_slab_atom_Å": 0.3, "the_last_copy's_wavenumbers_cm-1": "37 51 54 165 171 436 1113 1131 1144 1420 1434 1439 2835 2872 2926", "structure_Å": "C 1.72 5.03 3.17; O 2.00 4.16 2.12"}}, {"copies": 3, "per_nm²": 2.9, "each_further_copy_eV": {"rev-vdW-DF2": -0.84, "r²SCAN+rVV10": -0.99, "optB88-vdW": -1.05, "RPBE": -0.28, "range": "0.77 eV, 97% of their mean size (0.21 eV without RPBE)", "signs": "agree"}, "mean_of_all_copies_eV": {"rev-vdW-DF2": -0.81, "r²SCAN+rVV10": -0.96, "optB88-vdW": -1.01, "RPBE": -0.27}, "in_rev-vdW-DF2": {"copies_by_their_bonds": {"O to 1 Hf": 3}, "bonds_to_the_slab_Å": {"O–Hf": "1.96 to 1.97"}, "to_the_nearest_other_copy_Å": "3.82 to 3.93", "mean_bader_charge_e": -0.65, "work_function_eV": 3.1, "largest_move_of_a_slab_atom_Å": 0.31, "the_last_copy's_wavenumbers_cm-1": "53 82 115 176 183 454 1090 1133 1146 1421 1439 1448 2826 2901 2936", "structure_Å": "C 6.02 5.12 3.25; O 5.20 5.04 2.12; C 8.85 2.19 3.28; O 9.09 2.94 2.13; C 2.75 2.25 3.02; O 2.99 1.21 2.11"}}, {"copies": 4, "per_nm²": 3.9, "each_further_copy_eV": {"rev-vdW-DF2": -0.8, "r²SCAN+rVV10": -0.95, "optB88-vdW": -1.02, "RPBE": -0.12, "range": "0.90 eV, 125% of their mean size (0.22 eV without RPBE)", "signs": "agree"}, "mean_of_all_copies_eV": {"rev-vdW-DF2": -0.81, "r²SCAN+rVV10": -0.96, "optB88-vdW": -1.01, "RPBE": -0.24}, "in_rev-vdW-DF2": {"copies_by_their_bonds": {"O to 1 Hf": 4}, "bonds_to_the_slab_Å": {"O–Hf": "1.93 to 1.98"}, "to_the_nearest_other_copy_Å": "3.26 to 3.46", "mean_bader_charge_e": -0.63, "work_function_eV": 2.99, "largest_move_of_a_slab_atom_Å": 0.32, "the_last_copy's_wavenumbers_cm-1": "50 91 107 169 184 419 1136 1144 1162 1421 1436 1442 2875 2922 2953", "structure_Å": "C 1.85 7.27 3.27; O 1.08 7.18 2.11; C 4.93 4.77 3.47; O 5.10 5.04 2.11; C 0.70 3.84 2.92; O 1.80 4.01 2.08; C 3.13 1.15 3.49; O 3.07 0.95 2.11"}}, {"copies": 6, "per_nm²": 5.8, "each_further_copy_eV": {"rev-vdW-DF2": -0.87, "r²SCAN+rVV10": -1.02, "optB88-vdW": -1.09, "RPBE": -0.16, "range": "0.93 eV, 118% of their mean size (0.22 eV without RPBE)", "signs": "agree"}, "mean_of_all_copies_eV": {"rev-vdW-DF2": -0.83, "r²SCAN+rVV10": -0.98, "optB88-vdW": -1.04, "RPBE": -0.21}, "in_rev-vdW-DF2": {"copies_by_their_bonds": {"O to 1 Hf": 6}, "bonds_to_the_slab_Å": {"O–Hf": "1.92 to 1.96"}, "to_the_nearest_other_copy_Å": "3.19 to 3.44", "mean_bader_charge_e": -0.62, "work_function_eV": 3.05, "largest_move_of_a_slab_atom_Å": 0.31, "the_last_copy's_wavenumbers_cm-1": "58 79 103 171 210 453 1117 1131 1147 1414 1438 1441 2870 2921 2945", "structure_Å": "C 9.45 0.76 3.23; O 10.02 0.17 2.09; C 2.13 3.79 3.47; O 1.99 3.92 2.09; C 4.86 6.34 2.97; O 5.02 5.28 2.08; C 0.80 7.49 3.41; O 1.06 7.17 2.08; C 5.57 2.15 3.41; O 6.04 2.00 2.10; C 8.22 5.08 3.17; O 8.13 5.96 2.09"}}, {"copies": 8, "per_nm²": 7.8, "each_further_copy_eV": {"rev-vdW-DF2": -0.96, "r²SCAN+rVV10": -1.18, "optB88-vdW": -1.21, "RPBE": 0.04, "range": "1.25 eV, 147% of their mean size (0.25 eV without RPBE)", "signs": "differ, but only by RPBE's"}, "mean_of_all_copies_eV": {"rev-vdW-DF2": -0.86, "r²SCAN+rVV10": -1.03, "optB88-vdW": -1.08, "RPBE": -0.15}, "in_rev-vdW-DF2": {"copies_by_their_bonds": {"O to 1 Hf": 8}, "bonds_to_the_slab_Å": {"O–Hf": "1.92 to 1.96"}, "to_the_nearest_other_copy_Å": "3.21 to 3.27", "mean_bader_charge_e": -0.6, "work_function_eV": 3.17, "largest_move_of_a_slab_atom_Å": 0.3, "the_last_copy's_wavenumbers_cm-1": "82 131 175 207 226 471 1088 1133 1142 1411 1432 1448 2805 2897 2932", "structure_Å": "C 9.62 1.66 2.83; O 9.22 2.76 2.06; C 4.31 6.96 3.08; O 4.11 7.91 2.07; C 1.70 4.32 3.43; O 2.03 4.12 2.08; C 6.88 9.47 3.43; O 7.11 9.21 2.08; C 8.33 5.72 3.43; O 8.10 5.98 2.08; C 3.38 0.74 3.43; O 3.06 0.95 2.08; C 0.77 8.23 3.08; O 0.97 7.29 2.07; C 5.59 3.40 2.83; O 5.99 2.30 2.06"}}, {"copies": 9, "per_nm²": 8.8, "each_further_copy_eV": {"rev-vdW-DF2": -0.51, "r²SCAN+rVV10": -0.74, "optB88-vdW": -0.75, "RPBE": 0.68, "range": "1.43 eV, 213% of their mean size (0.24 eV without RPBE)", "signs": "differ, but only by RPBE's"}, "mean_of_all_copies_eV": {"rev-vdW-DF2": -0.82, "r²SCAN+rVV10": -1.0, "optB88-vdW": -1.04, "RPBE": -0.06}, "in_rev-vdW-DF2": {"copies_by_their_bonds": {"O to 1 Hf": 9}, "bonds_to_the_slab_Å": {"O–Hf": "1.92 to 1.97"}, "to_the_nearest_other_copy_Å": "3.02 to 3.20", "mean_bader_charge_e": -0.59, "work_function_eV": 3.19, "largest_move_of_a_slab_atom_Å": 0.32, "the_last_copy's_wavenumbers_cm-1": "147 184 199 210 263 451 1141 1144 1152 1422 1440 1442 2933 2987 3007", "structure_Å": "C 8.82 3.57 3.39; O 9.06 3.16 2.08; C 5.55 4.91 3.42; O 5.16 5.04 2.09; C 0.43 7.32 3.39; O 0.92 7.16 2.09; C 3.50 1.58 3.33; O 3.13 1.07 2.09; C 0.33 0.61 3.31; O -0.03 0.08 2.07; C 7.44 7.58 2.66; O 7.96 6.45 2.03; C 3.82 8.27 3.42; O 4.10 8.14 2.06; C 6.67 0.90 3.00; O 6.23 1.83 2.05; C 2.18 4.65 3.36; O 2.06 4.11 2.08"}}, {"copies": 10, "per_nm²": 9.7, "each_further_copy_eV": {"rev-vdW-DF2": 0.41, "r²SCAN+rVV10": 0.07, "optB88-vdW": 0.19, "RPBE": 2.04, "range": "1.97 eV, 291% of their mean size (0.34 eV without RPBE)", "signs": "agree"}, "mean_of_all_copies_eV": {"rev-vdW-DF2": -0.7, "r²SCAN+rVV10": -0.89, "optB88-vdW": -0.92, "RPBE": 0.15}, "in_rev-vdW-DF2": {"copies_by_their_bonds": {"O to 1 Hf": 10}, "bonds_to_the_slab_Å": {"O–Hf": "1.92 to 1.93"}, "to_the_nearest_other_copy_Å": "2.85 to 3.00", "mean_bader_charge_e": -0.58, "work_function_eV": 3.48, "largest_move_of_a_slab_atom_Å": 0.32, "the_last_copy's_wavenumbers_cm-1": "196 215 256 273 418 495 1131 1154 1173 1437 1442 1455 2928 2972 3070", "structure_Å": "C 2.22 1.56 3.20; O 2.92 1.13 2.07; C 0.12 7.56 3.20; O 0.85 7.19 2.07; C 8.33 3.52 3.24; O 9.00 3.14 2.07; C 5.56 2.27 3.41; O 5.97 2.07 2.09; C 4.17 5.38 3.21; O 4.91 5.08 2.06; C 9.26 0.46 3.22; O 9.98 0.10 2.07; C 3.17 8.56 3.21; O 3.88 8.18 2.07; C 7.21 6.47 3.21; O 7.95 6.13 2.07; C 6.23 9.43 3.25; O 6.94 9.14 2.07; C 1.15 4.54 3.18; O 1.87 4.16 2.05"}}, {"copies": 11, "per_nm²": 10.7, "mean_of_all_copies_eV": {"rev-vdW-DF2": -0.4, "r²SCAN+rVV10": -0.59, "optB88-vdW": -0.62, "RPBE": 0.49}, "in_rev-vdW-DF2": {"copies_by_their_bonds": {"O to 1 Hf": 8, "O to 2 Hf": 2, "C to 1 Hf; O to 2 Hf": 1}, "bonds_to_the_slab_Å": {"C–Hf": "2.82", "O–Hf": "1.91 to 2.25"}, "to_the_nearest_other_copy_Å": "2.61 to 2.94", "mean_bader_charge_e": -0.61, "work_function_eV": 3.13, "largest_move_of_a_slab_atom_Å": 1.04, "the_last_copy_is_bonded": "O to 1 Hf", "the_last_copy's_wavenumbers_cm-1": "202 217 250 334 377 431 1122 1128 1147 1418 1449 1460 2930 2996 3075", "structure_Å": "C 9.72 3.28 4.06; O 9.74 3.14 2.66; C 0.73 7.77 3.38; O 1.03 7.33 2.09; C 2.18 1.38 3.23; O 2.38 0.57 2.10; C 3.63 8.25 3.41; O 4.03 8.02 2.09; C 8.76 5.90 2.69; O 8.09 5.07 1.78; C 5.10 0.74 2.78; O 4.72 1.70 1.79; C 6.84 2.88 3.22; O 7.26 2.40 1.95; C 9.24 0.28 3.36; O 9.78 0.08 2.09; C 6.86 8.39 3.34; O 7.17 8.84 2.06; C 2.28 4.77 3.24; O 2.16 4.17 2.00; C 5.27 5.36 3.44; O 5.11 5.10 2.09"}}, {"copies": 12, "per_nm²": 11.7, "mean_of_all_copies_eV": {"rev-vdW-DF2": -0.2, "r²SCAN+rVV10": -0.4, "optB88-vdW": -0.41, "RPBE": 0.77}, "in_rev-vdW-DF2": {"copies_by_their_bonds": {"O to 2 Hf": 6, "O to 1 Hf": 6}, "bonds_to_the_slab_Å": {"O–Hf": "1.94 to 2.31"}, "to_the_nearest_other_copy_Å": "2.61 to 2.88", "mean_bader_charge_e": -0.62, "work_function_eV": 3.01, "largest_move_of_a_slab_atom_Å": 0.87, "the_last_copy_is_bonded": "O to 2 Hf", "the_last_copy's_wavenumbers_cm-1": "243 303 326 379 420 511 1068 1164 1230 1426 1455 1505 2907 3103 3204", "structure_Å": "C 3.98 1.75 3.26; O 4.09 1.34 1.92; C 0.80 6.86 3.48; O 1.01 7.01 2.12; C 0.89 1.19 2.77; O 1.37 0.33 1.75; C 6.10 4.07 2.96; O 5.29 3.76 1.84; C 3.03 8.89 3.55; O 3.45 8.68 2.24; C 7.67 6.42 3.47; O 8.06 6.16 2.15; C 7.32 1.45 3.63; O 6.73 1.50 2.37; C 9.21 9.00 2.73; O 8.75 9.85 1.71; C 5.97 8.97 3.21; O 6.18 8.63 1.86; C 2.08 3.98 3.67; O 2.06 4.00 2.26; C 9.38 3.70 3.21; O 9.04 3.14 1.99; C 4.01 6.05 2.89; O 4.87 6.37 1.82"}}, {"copies": 13, "per_nm²": 12.7, "mean_of_all_copies_eV": {"rev-vdW-DF2": 0.15, "r²SCAN+rVV10": -0.05, "optB88-vdW": -0.06, "RPBE": 1.16}, "in_rev-vdW-DF2": {"copies_by_their_bonds": {"O to 2 Hf": 7, "O to 1 Hf": 5, "C to 1 Hf; O to 2 Hf": 1}, "bonds_to_the_slab_Å": {"C–Hf": "2.77", "O–Hf": "1.98 to 2.27"}, "to_the_nearest_other_copy_Å": "2.53 to 2.76", "mean_bader_charge_e": -0.63, "work_function_eV": 2.9, "largest_move_of_a_slab_atom_Å": 1.03, "the_last_copy_is_bonded": "O to 2 Hf", "the_last_copy's_wavenumbers_cm-1": "283 316 365 453 475 525 1069 1180 1231 1443 1497 1518 2960 3146 3220", "structure_Å": "C 6.18 8.30 3.25; O 6.05 8.77 1.93; C 9.15 2.96 3.49; O 9.04 3.10 2.11; C 8.65 9.48 3.12; O 8.59 9.86 1.77; C 0.96 8.17 3.05; O 0.44 8.17 1.74; C 4.05 5.91 3.09; O 4.67 6.33 1.89; C 6.65 1.51 4.04; O 6.64 1.55 2.63; C 2.45 3.60 3.75; O 2.42 3.51 2.34; C 3.42 8.68 4.08; O 3.55 8.62 2.68; C 0.91 1.18 2.63; O 1.61 0.38 1.72; C 4.01 1.22 3.18; O 4.11 1.36 1.80; C 6.17 4.26 2.88; O 5.31 3.79 1.85; C 8.18 6.06 3.53; O 8.00 6.27 2.15; C 0.61 5.56 2.62; O 1.66 5.83 1.72"}}], "denser_layers": "The search stopped once further copies bound over 3.5 eV more weakly than a lone one on PET-MAD. ", "unevenness": "In rev-vdW-DF2 these counts lie above patches of a thinner and a denser layer: 3 (0.16 eV a cell), 4 (0.22 eV a cell), 6 (0.21 eV a cell), 11 (0.30 eV a cell). Either the copies gather into islands, or the denser layer rebuilds the face, or the cell or the search missed a lower arrangement.", "whether_the_methods_agree_on_further_copies": {"margin_eV": 0.05, "on_each_member's_sign": {"agree": 5, "disagree": 1, "too_close_to_tell": 1}, "on_each_pair's_order": {"agree": 11, "disagree": 6, "too_close_to_tell": 4}}, "doubts": ["Some of these results are doubtful; see the notes after them."], "notes_on_the_results": {"doubts": ["With 11, 12, 13 in the cell, atoms of the slab move by up to 1.0 Å, which the listed structures don't show. So those energies include a lifting of atoms or a rebuilding of the face, which wasn't searched for itself. They can lie several eV a cell above the lowest, so no further copy's energy is listed between such a row and the next."]}, "run_times": ["a search for a fragment's layers with the learned potential PET-MAD (150 atoms): 6,646 s on 16 vCPUs (AMD EPYC).", "anneals by molecular dynamics, and relaxations with a learned potential, and not DFT, 10 runs (85 to 145 atoms): 87 to 188 s each on one shared H100.", "relaxations with a learned potential, and not DFT, 10 runs (85 to 145 atoms): 2 to 4 s each on one shared H100.", "rev-vdW-DF2 relaxation of a slab in our DFT code, 41 runs (80 to 145 atoms): 41 to 2,030 s each on 16 vCPUs (AMD EPYC, Intel Xeon).", "rev-vdW-DF2 single point on a slab in our DFT code, with a search for lower electronic states, 12 runs (80 to 145 atoms): 50 to 3,008 s each on 16 vCPUs (AMD EPYC, Intel Xeon).", "r²SCAN+rVV10 single point on a slab in our DFT code, with a search for lower electronic states, 11 runs (80 to 145 atoms): 185 to 1,519 s each on 16 vCPUs (AMD EPYC, Intel Xeon).", "optB88-vdW single point on a slab in our DFT code, with a search for lower electronic states, 11 runs (80 to 145 atoms): 68 to 213 s each on 16 vCPUs (AMD EPYC, Intel Xeon).", "RPBE single point on a slab in our DFT code, with a search for lower electronic states, 11 runs (80 to 145 atoms): 60 to 215 s each on 16 vCPUs (AMD EPYC, Intel Xeon).", "rev-vdW-DF2 force constants of an adsorbate by finite differences in our DFT code, 10 runs (85 to 145 atoms): 559 to 2,601 s each on 16 vCPUs (AMD EPYC, Intel Xeon)."]}